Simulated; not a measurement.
{"formula": "C8H12Cl4N4S2Zn", "space_group": "P-1", "property": "effective masses", "method": {"name": "r²SCAN+rVV10 without spin–orbit coupling or phonons, as the bare bands' conductivity masses, averaged over each edge's carriers at 300 K", "program": "The DFT code and BoltzTraP2 26.3.1", "known_error": "We have no test on crystals of molecules, whose masses depend strongly on the functional, and whose real carriers often hop as small polarons."}, "notes": ["A carrier's mass is the harmonic mean over directions.", "The distance to the next band is the least at one k-point, among the states within 0.1 eV of the edge.", "Coordinates of k are in the reciprocal axes of the conventional cell.", "The remaining notes are on the crystal's structure and ground state.", "In a crystal of molecules, the gap in r²SCAN+rVV10 was typically 35 to 45% narrower than by G₀W₀ in our tests."], "structure": {"cell": {"a": 8.863, "b": 9.463, "c": 11.675, "alpha": 66.02, "beta": 89.13, "gamma": 61.8}, "sites": [["Zn", "2i", 0.2229, 0.1308, 0.2425], ["C", "2i", 0.1179, 0.2724, 0.7925], ["C", "2i", 0.1287, 0.6427, 0.3666], ["C", "2i", 0.1777, 0.6094, 0.2659], ["C", "2i", 0.2381, 0.6237, 0.4726], ["C", "2i", 0.3374, 0.788, 0.0473], ["C", "2i", 0.3556, 0.5267, 0.2467], ["C", "2i", 0.3664, 0.7175, 0.6961], ["C", "2i", 0.4228, 0.6006, 0.1511], ["N", "2i", 0.0372, 0.6605, 0.176], ["N", "2i", 0.2303, 0.8809, 0.6293], ["N", "2i", 0.27, 0.2159, 0.8614], ["N", "2i", 0.4764, 0.3483, 0.3329], ["H", "2i", 0.0552, 0.6332, 0.0992], ["H", "2i", 0.1232, 0.9177, 0.6685], ["H", "2i", 0.1781, 0.7488, 0.481], ["H", "2i", 0.1985, 0.8601, 0.0468], ["H", "2i", 0.2539, 0.5167, 0.5652], ["H", "2i", 0.2362, 0.9785, 0.5515], ["H", "2i", 0.2733, 0.2461, 0.936], ["H", "2i", 0.3516, 0.7925, 0.9531], ["H", "2i", 0.376, 0.1788, 0.8214], ["H", "2i", 0.3665, 0.5957, 0.4515], ["H", "2i", 0.3946, 0.8609, 0.0622], ["H", "2i", 0.4465, 0.2749, 0.4113], ["S", "2i", 0.0967, 0.2678, 0.6479], ["S", "2i", 0.3598, 0.5579, 0.8338], ["Cl", "2i", 0.0221, 0.0924, 0.1643], ["Cl", "2i", 0.1202, 0.2472, 0.3807], ["Cl", "2i", 0.2698, 0.3323, 0.0823], ["Cl", "2i", 0.4816, 0.8661, 0.345]], "relaxed_in": "r²SCAN+rVV10", "starting_structure": "a measured one from the Crystallography Open Database"}, "values": {"electron_mass_mₑ": 2.3, "electron_masses_by_direction_mₑ": {"at 19° from [1−10]": 1.3, "at 30° from [11−1]": 2.9, "at 12° from [101]": 4.9}, "electron_density_of_states_mass_mₑ": 2.3, "effective_density_of_conduction_states_at_300_K_per_cm3": 8.5e+19, "conduction_bottom_at": "zone-boundary point k = (0.5, 0, −0.5)", "distance_to_the_next_conduction_band_eV": 0.06, "hole_mass_mₑ": 2.8, "hole_masses_by_direction_mₑ": {"at 20° from [1−10]": 1.5, "at 5° from c": 3.6, "at 18° from [110]": 6.2}, "hole_density_of_states_mass_mₑ": 2.7, "effective_density_of_valence_states_at_300_K_per_cm3": 1.1e+20, "valence_top_at": "Γ", "distance_to_the_next_valence_band_eV": 0.03}, "ground_state": {"method": "r²SCAN+rVV10", "program": "dft", "energy_above_hull_meV_per_atom": 169, "magnetic_order": "none"}, "run_times": {"this_property": ["r²SCAN+rVV10 single point with band energies, 5 runs (62 atoms, 18 k-points): from 47 s (bands at 42 k-points) to 1.9 min (bands at 320 k-points) on 16 vCPUs, summing to 6.4 min.", "BoltzTraP2, band interpolation and Boltzmann transport (62 atoms, 6 bands, 523 irreducible k-points): 5 s on 4 vCPUs (AMD EPYC).", "Together these used 1.7 vCPU-hours."]}}